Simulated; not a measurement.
{"formula": "Zr2N2Se", "space_group": "P6_3/mmc", "property": "Seebeck coefficient against doping and temperature", "of": {"carriers": "electrons"}, "method": {"name": "Boltzmann equation at a constant relaxation time, on HSE06's bands with spin–orbit coupling", "program": "The DFT code and BoltzTraP2 26.3.1", "known_error": "In our tests on 16 doped crystals with gaps under 1 eV in r²SCAN, it missed 66 measured coefficients by 20 μV/K in the median, and nine in ten by under 70. Our tests had bands that were fitted to HSE06's levels at fewer k-points. Our checks add no k-points between the lines that a note describes, so a value can occasionally be off by several times what they show, above all where many bands cross near an edge, as in a supercell."}, "notes": ["Each mass is that of one parabolic band with as many electrons and the same conductivity or Seebeck coefficient.", "The values without an axis are for grains of all orientations side by side.", "While one sign of carrier conducts, the coefficient depends on how the relaxation time changes with energy, and not on its length. The second set of values has scattering in proportion to the density of states, which in doped crystals missed measurements by more, nearly always falling short, and sometimes had the wrong sign.", "The highest power factor is sought among the dopings of 10¹⁷ to 10²¹ per cm³ that give the coefficient the carriers' own sign, and leave the Fermi level within 0.5 eV of the gap.", "Doping only moves the Fermi level in the static crystal's bands, which is crude at 10²¹ per cm³. Phonon drag and polarons are left out, and whether the crystal can be so doped or so heated isn't calculated."], "caution": "The crystal's structure or ground state is in some doubt; see the notes after the results.", "structure": {"cell": {"a": 3.653, "c": 13.259}, "sites": [["Zr", "4f", "1/3", "2/3", 0.0982], ["N", "4f", "1/3", "2/3", 0.5658], ["Se", "2b", 0, 0, 0.25]], "relaxed_in": "r²SCAN", "starting_structure": "a calculated one from the Materials Project"}, "values": {"net_doping_per_cm3": [1e+18, 1e+19, 1e+20, 1e+21], "seebeck_coefficient_microvolt_per_K": {"300 K": [-442, -249, -89, -23], "600 K": [-532, -336, -153, -45], "900 K": [-582, -388, -199, -65]}, "seebeck_coefficient_with_scattering_by_density_of_states_microvolt_per_K": {"300 K": [-397, -206, -60, -10], "600 K": [-485, -289, -114, -21], "900 K": [-533, -339, -154, -31]}, "seebeck_coefficient_by_axis_microvolt_per_K": {"a": {"300 K": [-443, -249, -90, -22], "600 K": [-534, -337, -156, -44], "900 K": [-585, -391, -202, -66]}, "c": {"300 K": [-440, -247, -86, -24], "600 K": [-525, -328, -142, -46], "900 K": [-567, -374, -184, -61]}}, "conductivity_over_relaxation_time_1e18_per_ohm_m_s": {"300 K": [0.07, 0.69, 6.7, 56], "600 K": [0.067, 0.67, 6.6, 56], "900 K": [0.065, 0.65, 6.4, 55]}, "conductivity_over_relaxation_time_by_axis_1e18_per_ohm_m_s": {"a": {"300 K": [0.084, 0.84, 8.2, 73], "600 K": [0.082, 0.82, 8.1, 72], "900 K": [0.081, 0.8, 7.9, 71]}, "c": {"300 K": [0.04, 0.39, 3.8, 24], "600 K": [0.037, 0.37, 3.5, 24], "900 K": [0.034, 0.34, 3.2, 23]}}, "undoped_seebeck_coefficient_microvolt_per_K": {"600 K": -215, "900 K": -186}, "undoped_seebeck_coefficient_with_scattering_by_density_of_states_microvolt_per_K": {"600 K": -362, "900 K": -330}, "undoped_seebeck_coefficient_by_axis_microvolt_per_K": {"a": {"600 K": -285, "900 K": -213}, "c": {"600 K": 25, "900 K": -75}}, "undoped_conductivity_over_relaxation_time_1e18_per_ohm_m_s": {"600 K": 8.6e-05, "900 K": 0.0063}, "undoped_conductivity_over_relaxation_time_by_axis_1e18_per_ohm_m_s": {"a": {"600 K": 0.0001, "900 K": 0.0076}, "c": {"600 K": 5.8e-05, "900 K": 0.0038}}, "undoped_carriers_of_each_sign_per_cm3": {"600 K": 760000000000000.0, "900 K": 6e+16}, "fermi_level_above_the_conduction_band_bottom_eV": {"300 K": [-0.07, 0.0, 0.11, 0.49], "600 K": [-0.19, -0.07, 0.09, 0.48], "900 K": [-0.33, -0.15, 0.06, 0.47]}, "conductivity_mass_in_electron_masses": {"300 K": [0.41, 0.41, 0.42, 0.5], "600 K": [0.42, 0.42, 0.43, 0.5], "900 K": [0.43, 0.43, 0.44, 0.51]}, "seebeck_mass_in_electron_masses": {"300 K": [0.67, 0.67, 0.68, 0.75], "600 K": [0.68, 0.68, 0.68, 0.75], "900 K": [0.68, 0.68, 0.68, 0.74]}, "highest_power_factor_over_relaxation_time_1e10_W_per_m_K2_s": {"300 K": 5.7, "600 K": 16, "900 K": 28}, "doping_at_that_power_factor_per_cm3": {"300 K": 5e+19, "600 K": 1e+20, "900 K": 2e+20}, "seebeck_coefficient_at_that_power_factor_microvolt_per_K": {"300 K": -132, "600 K": -138, "900 K": -136}, "gap_of_these_bands_eV": 1.13}, "ground_state": {"method": "r²SCAN", "program": "dft", "energy_above_hull_meV_per_atom": 0, "magnetic_order": "none"}, "notes_on_the_results": {"notes": ["HSE06's levels were calculated at every k-point. A rough fit to them, from r²SCAN's bands, served only to choose the first of those k-points.", "The bands have a gap of 1.13 eV, against a gap of 0.66 eV in r²SCAN with spin–orbit coupling.", "The sums count the calculated bands' states within 1.2 eV of the band edges, with BoltzTraP2's limit on the Fermi function's argument (fd._FD_XMAX) set to 60. For the second set, our script finds the mean squared velocity at each energy in bins of 0.005 meV, on up to eight randomly shifted k-meshes.", "BoltzTraP2 interpolated the bands from 146 k-points that symmetry leaves distinct, and misses further points near the edges by about 2 meV. The crystal's lattice planes lie up to 13.3 Å apart, so each k-point near a band edge was put on a line of 12 across the zone, at right angles to those planes. As a check, the sums were repeated with lines of half as many, and with a Fourier series that is smoother from one line to the next, each time with other random shifts. That changes the given tables of Seebeck coefficients and conductivities by 3% or less, with a coefficient's size taken as at least 86 μV/K and at most 500.", "The undoped values hang on the gap, and the coefficient above all on the assumption that electrons and holes have the same relaxation time. At 600 and 900 K they hold only for a perfect crystal, since a real one's defects can outnumber so few carriers. At 300 K so few carriers cross the gap that they aren't given.", "The remaining notes are on the crystal's structure and ground state.", "Learned potentials relaxed some other structures of this formula and put them higher, and DFT didn't calculate them, so one may still be lower.", "At its size, the gap in r²SCAN is typically 20 to 40% too narrow, by our tests, and can be under half the real one."]}, "run_times": {"this_property": ["r²SCAN+SOC single point with band energies, 5 runs (10 atoms, 192 k-points): from 9 s (bands at 17 k-points) to 21 s (bands at 77 k-points) on 16 vCPUs (AMD EPYC), summing to 62 s.", "Gaussian-process model of a hybrid's correction to the bands, 4 runs: 1 s each on 4 vCPUs (AMD EPYC), summing to 4 s.", "HSE06+SOC single point with band energies, 6 runs (10 atoms, 50 k-points, light settings): from 78 s (bands at 12 k-points) to 7.1 min (bands at 62 k-points) on 16 vCPUs, summing to 19 min.", "BoltzTraP2, band interpolation and Boltzmann transport, 3 runs (10 atoms, 9 bands): from 19 s to 22 s (both of those: 146 irreducible k-points) on 4 vCPUs (AMD EPYC), summing to 61 s.", "Together these used 5.4 vCPU-hours."]}}